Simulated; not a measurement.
{"material": "amorphous SiO₂/largely crystalline HfO₂ with an oxide layer of 50% B and 50% Ce", "family": "dipole layers between amorphous silica and largely crystalline hafnia", "design": {"dopant": "B", "codopant": "Ce", "share": 50}, "added_cations_1e14_per_cm2": {"B": 3.63, "Ce": 3.63}, "method": "Learned potentials made this structure. NEP89 quenched the two films, and PET-MAD relaxed them, and then, with every mass set to 25 u, melted the middle of the stack at 5000 K, held it at 3200 K for 4.5 ps, cooled it to 1400 K in 9 ps and then to 100 K, and relaxed it. r²SCAN at 500 eV (PAW, Γ point, dipole correction) then relaxed it for up to 12 steps, towards 0.12 eV/Å. Atoms tagged 0 stayed where the potentials put them, and those tagged 2 moved as one body. The undoped stacks' and crystalline oxides' values were calculated beforehand in the DFT code, with the same PAW files. A threshold shift is the vacuum step of a blank, which is the same stack with a layer of HfO₂, less this stack's.", "check_against_measurements": "This method missed its check: for six elements, differences between mean shifts were 0.32 V off, where 0.25 was allowed and predicting no change gives 0.44. That supports a large change's direction, and not its size. The other quantities are unchecked. No measured shift was compared for B. No measured shift was compared for Ce.", "limits": "There is no silicon channel, gate metal or fixed charge, and the layer was put at the interface by hand. The potentials have no explicit long-range electrostatics. PET-MAD's energies favour large dipoles more than r²SCAN's do, so it probably exaggerates differences between layers. The slab's free faces can set its gap. The melt's height is fixed by an assumed volume for each oxide, which the added thickness mostly repeats.", "note": "This is one small glass. Its step scatters from glass to glass by 0.6 to 1.2 V, depending on the layer, so only the mean of many is a prediction. A state's shares are as the DFT code divides it among the atoms, and another division would give other shares.", "zero_of_the_shifts": "The blank only adds HfO₂ to HfO₂, which should shift nothing, yet its vacuum step lies 0.26 ± 0.05 V from that of the stack with no layer, for an unknown cause. So the zero of these shifts is unsure by about that much, and those from the blank were mostly more negative than the measured ones.", "threshold_shift_of_all_cells_V": {"mean": -0.518, "standard_error": 0.064, "cells": 124, "mean_from_the_stack_with_no_layer": -0.257}, "r2SCAN": {"vacuum_step_hafnia_less_silica_eV": -1.999, "slab_gap_eV": 1.045, "highest_filled_state_shares": {"O": 0.95, "Si": 0.01, "Hf": 0.02, "Ce": 0.0, "B": 0.02}, "lowest_empty_state_shares": {"O": 0.05, "Si": 0.0, "Hf": 0.0, "Ce": 0.95, "B": 0.0}, "threshold_shift_V": 0.571, "largest_force_left_eV_per_angstrom": 0.215, "dopants": {"B": {"effective_coordination_number": 2.95, "oxygen_bond_angstrom": 1.375, "share_of_its_oxygens_on_Si": 0.09, "share_of_its_oxygens_on_Hf": 0.64}, "Ce": {"effective_coordination_number": 4.62, "oxygen_bond_angstrom": 2.232, "share_of_its_oxygens_on_Si": 0.22, "share_of_its_oxygens_on_Hf": 0.61}}, "Si_O_Si_bridges": 43, "oxygens_on_one_Si": 10, "O_O_bonds": 0}, "structure_from_the_learned_potentials": {"cell_angstrom": [10.5, 10.5, 29.0], "elements": "O Si Si Si O O O Si O O O Si Si O Si O Si Si Si O Si O O Si O O O Si Si O O O O O Si O O Si O O Si O O O O Si O O Si O O O O Si O Si O O O Si Si O O Si O O O O O O O O O O O O O O O Hf O O O Hf O O O Hf O O Hf O Hf O O O O Hf O O O Hf O O Hf O O Hf Hf Hf O O O Hf O Hf O O O O O Hf Hf Hf Hf O O O Hf Hf O O Hf O O O Hf Hf Hf O Hf O O O O O Ce O O O Ce B O O B O O O Ce Ce O O B O B O", "tags": "0011110000011011100100011010011000111010011111001101010011111000110111101221211111121212122121112112222112212112212122121212211112221222112122211111111111111111111111", "positions_angstrom": [[3.377, 3.662, 5.836], [4.443, 4.417, 6.82], [7.226, 6.71, 8.944], [2.114, 10.279, 13.028], [6.971, 5.042, 12.651], [1.127, 6.648, 11.864], [4.053, 10.207, 8.284], [3.452, 9.07, 7.282], [10.32, 10.194, 5.649], [0.429, 7.787, 6.932], [9.6, 4.135, 7.147], [4.472, 8.569, 12.142], [4.551, 10.415, 9.806], [0.727, 4.237, 5.192], [5.322, 5.05, 19.158], [3.26, 0.561, 10.472], [0.595, 8.052, 11.271], [1.226, 7.245, 8.281], [0.24, 4.218, 8.266], [2.699, 4.669, 12.57], [5.361, 7.169, 6.764], [0.87, 9.965, 8.104], [9.397, 2.346, 5.158], [8.622, 9.032, 10.326], [0.756, 1.281, 9.979], [4.699, 8.564, 6.377], [8.394, 1.735, 10.789], [9.644, 3.925, 5.56], [10.428, 0.563, 8.779], [3.654, 7.189, 12.133], [9.232, 10.205, 9.399], [4.219, 6.012, 6.697], [7.773, 5.666, 7.792], [6.551, 6.678, 5.772], [2.118, 1.605, 10.8], [5.078, 4.147, 10.859], [10.116, 3.68, 9.665], [0.819, 9.331, 6.604], [7.616, 4.026, 10.266], [2.749, 7.837, 8.119], [1.814, 3.294, 6.038], [8.292, 7.867, 9.254], [1.945, 1.351, 12.438], [1.343, 9.304, 11.969], [6.423, 0.164, 14.624], [2.625, 6.038, 11.715], [6.019, 4.172, 6.427], [0.948, 5.666, 8.377], [7.054, 0.858, 11.114], [5.854, 0.892, 9.982], [9.992, 1.498, 7.526], [9.525, 8.344, 11.488], [1.41, 1.772, 5.628], [3.75, 4.173, 9.915], [2.364, 9.515, 6.153], [7.235, 5.285, 6.282], [5.848, 8.302, 12.911], [2.686, 3.044, 10.385], [0.756, 7.91, 9.676], [8.952, 3.282, 10.764], [6.523, 4.856, 11.119], [4.112, 3.984, 8.344], [5.928, 7.349, 8.292], [10.37, 1.303, 5.944], [6.62, 6.276, 10.37], [0.49, 3.545, 14.81], [1.483, 3.366, 7.636], [7.47, 9.79, 11.161], [4.766, 9.031, 10.613], [9.404, 3.738, 12.25], [3.005, 5.593, 10.19], [8.346, 4.826, 5.166], [1.58, 1.222, 20.319], [3.374, 5.274, 22.024], [10.373, 0.023, 22.021], [8.568, 1.453, 20.11], [6.873, 7.801, 21.834], [1.546, 10.256, 14.54], [10.248, 1.278, 17.897], [2.987, 8.517, 19.52], [5.402, 6.364, 20.119], [4.773, 3.691, 19.875], [2.47, 6.386, 14.646], [10.374, 3.8, 23.41], [5.05, 8.95, 19.529], [8.622, 2.506, 23.781], [9.123, 5.23, 16.389], [1.623, 1.136, 22.304], [2.363, 1.908, 16.202], [5.123, 7.758, 23.789], [3.374, 3.798, 23.406], [1.706, 3.228, 18.88], [5.125, 1.136, 22.304], [3.986, 0.162, 16.448], [1.058, 9.215, 18.891], [7.189, 6.88, 17.934], [3.372, 2.547, 21.82], [8.534, 5.485, 18.349], [5.235, 1.205, 20.109], [1.627, 4.946, 23.84], [3.373, 0.02, 22.018], [8.623, 6.392, 22.321], [1.623, 2.506, 23.774], [3.221, 0.056, 18.915], [9.564, 7.386, 16.103], [8.624, 10.203, 23.838], [10.374, 5.276, 22.028], [6.393, 8.638, 14.718], [10.372, 9.056, 23.416], [3.266, 2.151, 19.586], [1.648, 7.0, 20.212], [5.124, 2.505, 23.776], [10.366, 2.551, 21.823], [3.738, 6.411, 16.387], [5.124, 4.945, 23.839], [10.367, 7.85, 19.725], [10.364, 7.803, 21.835], [8.621, 7.76, 23.796], [8.006, 7.539, 14.907], [6.872, 2.549, 21.821], [6.826, 9.423, 17.78], [8.623, 1.139, 22.306], [6.746, 2.512, 19.711], [5.126, 6.388, 22.317], [6.875, 3.798, 23.409], [4.652, 5.373, 17.776], [5.019, 7.685, 15.663], [9.611, 3.864, 18.89], [5.194, 0.084, 18.175], [3.374, 9.054, 23.413], [6.876, 5.274, 22.026], [1.625, 10.201, 23.835], [8.558, 0.015, 18.138], [5.122, 10.201, 23.836], [1.621, 7.76, 23.788], [8.625, 4.947, 23.842], [6.856, 7.993, 19.494], [10.482, 2.258, 19.688], [6.874, 9.054, 23.415], [6.866, 4.391, 18.943], [1.624, 6.389, 22.318], [6.874, 0.021, 22.021], [3.371, 7.799, 21.832], [8.608, 6.568, 20.18], [9.549, 9.387, 16.757], [4.653, 4.441, 15.053], [1.449, 9.988, 16.681], [5.273, 2.276, 14.376], [4.249, 2.096, 17.717], [0.004, 6.442, 14.467], [0.597, 3.686, 16.918], [3.552, 1.455, 16.701], [7.02, 3.785, 15.013], [1.074, 7.916, 15.819], [6.076, 1.224, 13.865], [8.66, 9.163, 19.614], [6.447, 1.347, 12.538], [3.102, 7.804, 17.713], [2.636, 3.71, 14.372], [8.64, 4.75, 13.99], [2.255, 4.751, 16.495], [10.117, 6.814, 18.043], [1.247, 6.881, 14.868], [3.661, 9.742, 12.973], [5.69, 3.551, 14.824], [6.946, 1.395, 18.072]]}, "structure_after_r2SCAN": {"cell_angstrom": [10.5, 10.5, 29.0], "elements": "O Si Si Si O O O Si O O O Si Si O Si O Si Si Si O Si O O Si O O O Si Si O O O O O Si O O Si O O Si O O O O Si O O Si O O O O Si O Si O O O Si Si O O Si O O O O O O O O O O O O O O O Hf O O O Hf O O O Hf O O Hf O Hf O O O O Hf O O O Hf O O Hf O O Hf Hf Hf O O O Hf O Hf O O O O O Hf Hf Hf Hf O O O Hf Hf O O Hf O O O Hf Hf Hf O Hf O O O O O Ce O O O Ce B O O B O O O Ce Ce O O B O B O", "tags": "0011110000011011100100011010011000111010011111001101010011111000110111101221211111121212122121112112222112212112212122121212211112221222112122211111111111111111111111", "positions_angstrom": [[3.377, 3.662, 5.836], [4.443, 4.417, 6.82], [7.222, 6.702, 8.937], [2.077, 10.277, 12.934], [6.851, 4.956, 12.612], [1.214, 6.732, 11.891], [4.053, 10.207, 8.284], [3.452, 9.07, 7.282], [10.32, 10.194, 5.649], [0.429, 7.787, 6.932], [9.6, 4.135, 7.147], [4.518, 8.594, 12.201], [4.569, 10.42, 9.8], [0.727, 4.237, 5.192], [5.288, 4.618, 19.003], [3.328, 0.671, 10.455], [0.608, 8.068, 11.236], [1.226, 7.245, 8.281], [0.24, 4.218, 8.266], [2.701, 4.656, 12.502], [5.361, 7.169, 6.764], [0.87, 9.965, 8.104], [9.397, 2.346, 5.158], [8.638, 9.006, 10.332], [0.761, 1.289, 9.966], [4.699, 8.564, 6.377], [8.398, 1.697, 10.803], [9.644, 3.925, 5.56], [10.428, 0.563, 8.779], [3.77, 7.168, 12.181], [9.255, 10.186, 9.42], [4.219, 6.012, 6.697], [7.773, 5.666, 7.792], [6.551, 6.678, 5.772], [2.124, 1.646, 10.749], [5.027, 4.1, 10.831], [10.088, 3.673, 9.65], [0.819, 9.331, 6.604], [7.561, 3.95, 10.229], [2.749, 7.837, 8.119], [1.814, 3.294, 6.038], [8.297, 7.842, 9.268], [1.963, 1.379, 12.401], [1.346, 9.384, 11.801], [6.436, 0.109, 14.628], [2.693, 6.077, 11.725], [6.019, 4.172, 6.427], [0.948, 5.666, 8.377], [7.061, 0.81, 11.101], [5.902, 0.855, 9.937], [9.992, 1.498, 7.526], [9.54, 8.314, 11.502], [1.41, 1.772, 5.628], [3.708, 4.206, 9.89], [2.364, 9.515, 6.153], [7.235, 5.285, 6.282], [5.867, 8.422, 13.027], [2.599, 3.114, 10.343], [0.718, 7.897, 9.654], [8.917, 3.247, 10.72], [6.471, 4.799, 11.057], [4.112, 3.984, 8.344], [5.928, 7.349, 8.292], [10.37, 1.303, 5.944], [6.62, 6.232, 10.356], [0.544, 3.229, 14.668], [1.483, 3.366, 7.636], [7.481, 9.749, 11.162], [4.751, 9.064, 10.66], [9.352, 3.727, 12.201], [3.038, 5.661, 10.181], [8.346, 4.826, 5.166], [1.511, 0.815, 20.136], [3.311, 4.84, 21.851], [10.31, -0.411, 21.848], [8.52, 1.066, 19.932], [6.81, 7.367, 21.661], [1.383, 10.175, 14.387], [10.19, 0.896, 17.713], [2.952, 8.101, 19.304], [5.322, 5.943, 19.965], [4.733, 3.268, 19.723], [2.541, 6.24, 14.563], [10.311, 3.366, 23.237], [5.112, 8.593, 19.225], [8.559, 2.072, 23.608], [9.086, 4.933, 16.222], [1.56, 0.702, 22.13], [2.304, 1.606, 16.091], [5.06, 7.324, 23.616], [3.311, 3.364, 23.233], [1.673, 2.826, 18.706], [5.062, 0.701, 22.131], [3.896, -0.159, 16.208], [1.029, 8.821, 18.717], [7.104, 6.519, 17.82], [3.309, 2.113, 21.647], [8.477, 5.116, 18.162], [5.166, 0.784, 19.941], [1.564, 4.512, 23.667], [3.31, -0.414, 21.845], [8.56, 5.958, 22.148], [1.56, 2.072, 23.601], [3.179, -0.354, 18.67], [9.604, 7.128, 15.956], [8.561, 9.769, 23.664], [10.311, 4.842, 21.855], [6.485, 8.54, 14.876], [10.309, 8.621, 23.243], [3.218, 1.713, 19.418], [1.572, 6.605, 20.024], [5.06, 2.071, 23.603], [10.303, 2.117, 21.65], [3.878, 6.024, 16.17], [5.061, 4.511, 23.666], [10.325, 7.499, 19.565], [10.301, 7.368, 21.662], [8.558, 7.326, 23.623], [8.017, 7.245, 14.796], [6.809, 2.115, 21.648], [6.791, 9.173, 17.085], [8.56, 0.705, 22.133], [6.668, 2.1, 19.57], [5.063, 5.953, 22.144], [6.812, 3.364, 23.236], [4.68, 4.911, 17.597], [5.078, 7.426, 15.565], [9.616, 3.526, 18.688], [5.167, -0.299, 17.888], [3.31, 8.62, 23.24], [6.812, 4.84, 21.853], [1.562, 9.767, 23.662], [8.465, -0.342, 17.877], [5.059, 9.767, 23.662], [1.558, 7.325, 23.615], [8.562, 4.513, 23.668], [6.799, 7.527, 19.426], [10.427, 1.889, 19.501], [6.811, 8.619, 23.242], [6.855, 4.0, 18.852], [1.561, 5.954, 22.145], [6.811, -0.413, 21.848], [3.308, 7.365, 21.659], [8.569, 6.168, 20.015], [9.549, 9.121, 16.516], [4.647, 4.342, 14.899], [1.35, 9.818, 16.513], [5.14, 2.132, 14.303], [4.227, 1.717, 17.549], [0.093, 6.16, 14.41], [0.614, 3.404, 16.746], [3.506, 1.134, 16.521], [6.954, 3.558, 14.93], [1.1, 7.767, 15.67], [6.034, 1.101, 13.83], [8.512, 8.771, 19.317], [6.415, 1.277, 12.514], [3.142, 7.299, 17.598], [2.626, 3.466, 14.157], [8.5, 4.685, 13.907], [2.286, 4.42, 16.255], [10.035, 6.505, 17.874], [1.312, 6.691, 14.774], [3.611, 9.746, 12.969], [5.625, 3.386, 14.725], [6.873, 1.002, 17.933]]}, "run_times": ["melt and quench of 2 cells with the learned potential PET-MAD, 64 runs (166 atoms): 3,548 to 6,232 s each on 4 vCPUs (AMD EPYC, Intel Xeon).", "r²SCAN relaxation, 127 runs (166 atoms): 503 to 9,206 s each on 16 vCPUs (AMD EPYC, Intel Xeon).", "HSE06 single point, 4 runs (166 atoms): 653 to 1,732 s each on 16 vCPUs (AMD EPYC, Intel Xeon)."]}